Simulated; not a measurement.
{"formula": "Be3Mn4Si3O12Se", "space_group": "P-43n", "property": "band gap", "method": {"name": "HSE06, without phonons or spin–orbit coupling", "program": "dft"}, "notes": ["HSE06's band edges were sought on its k-mesh, at points where the ground state's bands lie at or near their edges, and where its own levels pointed to a narrower gap. So a place that symmetry doesn't fix is usually taken from those bands, and is only rough.", "Excitations within a partly filled d shell can absorb light far below this gap.", "Coordinates of k are in the reciprocal axes of the conventional cell.", "The remaining notes are on the crystal's structure and ground state.", "r²SCAN+U can choose the wrong magnetic order, or give one to a crystal that really has none."], "values": {"band_gap_eV": 4.54, "gap_type": "indirect, but nearly direct", "valence_top_at": "near k = (0.5, 0.5, 0.3)", "conduction_bottom_at": "Γ", "least_direct_gap_eV": 4.57, "least_direct_gap_at": "Γ", "sizes_of_the_largest_moments_within_atomic_spheres_μB": {"Mn": 4.13}}, "structure": {"cell": {"a": 8.351}, "sites": [["Be", "6c", 0.25, 0.5, 0], ["Mn", "8e", 0.1774, 0.1774, 0.1774], ["Si", "6d", 0.25, 0, 0.5], ["O", "24i", 0.0793, 0.3578, 0.6425], ["Se", "2a", 0, 0, 0]], "relaxed_in": "r²SCAN+U (U = 1.7 eV on Mn)", "starting_structure": "a calculated one from the Materials Project"}, "ground_state": {"method": "r²SCAN+U", "program": "dft", "energy_above_hull_meV_per_atom": 0, "band_gap_eV": 3.75, "magnetic_order": "antiferromagnetic"}, "notes_on_the_results": {"on_the_method": {"known_error": "We have no test on such salts of divalent manganese, and in our tests on ten ionic halides without moments, to which it gave 4 to 6 eV, HSE06 was 1.1 to 2.6 eV narrower than the measured band gap."}}, "run_times": {"this_property": ["HSE06 single point with band energies (46 atoms, 3×3×3 k-mesh, bands at 6 k-points, spin-polarised): 1.8 min on 32 vCPUs (AMD EPYC)."]}}